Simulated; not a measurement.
{"material": "amorphous Ti₀.₆Zr₀.₄O₂ on monolayer MoTe₂", "family": "amorphous insulators on monolayer channels", "design": {"channel": "MoTe2", "host": "Ti", "guest": "Zr", "share": 0.4, "nitrogen": 0}, "what": "one cell of amorphous Ti₀.₆Zr₀.₄O₂", "formula": "Ti21Zr14O70", "method": "Quenched from the melt with the learned potential PET-MAD, which also gave the vibrations, and relaxed with its cell in r²SCAN (our DFT code). The gap with vibrations is from one snapshot, so its difference from the gap at rest is noisy. A gap is at Γ. It passes over one filled level for every 20 anions, and up to as many empty ones that are spread over fewer than ten atoms. The optical permittivity is from r²SCAN in VASP.", "check_against_measurements": {"summary": "This method failed its check, against 20 barriers for holes by photoemission on MoS₂ and WS₂ of one or more layers. A change of insulator was 1.31 eV off (root mean square), where 0.5 was allowed and predicting no change gives 1.28. The values were 1.0 eV off, and the worst, one each of TiO₂ and ZnO, 2.5 eV. Three changes of channel on silica were 0.95 eV off, against 0.57. Six conduction edges by internal photoemission were from 0.4 eV too low to 1.4 eV too high. These figures are from before hydrogen was tethered to the anions in the melt. The channel's gap, which the barrier for electrons subtracts, is unchecked, as are the density, the permittivity and the bonds.", "properties": {}}, "caveats": ["By our own rule, a cell is partly crystallised if its cations' strongest Bragg peak is over half a perfect crystal's. Glassy ones have 0.15 to 0.4 of it, and some lie between.", "The hybrid's gaps of these glasses can miss those of real films by about 2 eV either way. Silica's is 9.9 eV against a measured 8.9 (Afanas'ev and Stesmans, 2000)."], "quench_ps": 14.4, "partly_crystallised": false, "density_g_cm3": 4.09, "optical_permittivity_zz": 4.686, "gap_ev": {"r2scan": 3.517, "hse06": 4.595, "dielectric_dependent_pbe0": 5.008, "dielectric_dependent_pbe0_with_vibrations": 4.848}, "cations": {"Ti": {"anions_around": 5.333, "median_bond_angstrom": 1.922}, "Zr": {"anions_around": 6.429, "median_bond_angstrom": 2.117}}, "largest_force_left_ev_angstrom": 0.064, "structure_from_learned_potential": {"lattice_angstrom": [[11.156, 0.0, 0.0], [0.0, 11.156, 0.0], [0.0, 0.0, 11.156]], "sites_fractional": [["O", 0.4668, 0.7216, 0.3183], ["O", 0.1506, 0.326, 0.6047], ["O", 0.7179, 0.7484, 0.6432], ["O", 0.2563, 0.1902, 0.4568], ["O", 0.9814, 0.7199, 0.9101], ["O", 0.3754, 0.1849, 0.7884], ["O", 0.5426, 0.8869, 0.1832], ["Zr", 0.2687, 0.0814, 0.9377], ["Zr", 0.5607, 0.6813, 0.1515], ["O", 0.4947, 0.9321, 0.7562], ["Ti", 0.8136, 0.7806, 0.358], ["O", 0.2381, 0.816, 0.6711], ["O", 0.1802, 0.3637, 0.8426], ["Zr", 0.1337, 0.7181, 0.7901], ["Zr", 0.2484, 0.1546, 0.6333], ["O", 0.7322, 0.7474, 0.1922], ["Ti", 0.3933, 0.8612, 0.6237], ["O", 0.1032, 0.9433, 0.3437], ["O", 0.899, 0.8448, 0.4885], ["O", 0.7916, 0.8706, 0.0192], ["Ti", 0.2034, 0.2765, 0.1247], ["Ti", 0.9919, 0.1141, 0.7334], ["Ti", 0.608, 0.4738, 0.879], ["O", 0.2234, 0.6444, 0.9182], ["O", 0.539, 0.7929, 0.9782], ["O", 0.4289, 0.4691, 0.9028], ["Ti", 0.8501, 0.8608, 0.647], ["O", 0.9419, 0.7046, 0.2861], ["O", 0.714, 0.0708, 0.0846], ["O", 0.7044, 0.2161, 0.6597], ["Ti", 0.3978, 0.5764, 0.3592], ["O", 0.4836, 0.5141, 0.239], ["O", 0.7804, 0.4075, 0.5201], ["O", 0.6364, 0.0965, 0.8669], ["Zr", 0.9371, 0.7545, 0.0942], ["O", 0.3308, 0.2543, 0.0001], ["Ti", 0.1239, 0.9418, 0.185], ["O", 0.2685, 0.8987, 0.9516], ["O", 0.2637, 0.283, 0.2712], ["Ti", 0.3953, 0.8692, 0.0524], ["O", 0.5132, 0.8427, 0.4967], ["O", 0.7075, 0.6795, 0.4216], ["O", 0.1031, 0.0459, 0.5999], ["Zr", 0.1136, 0.874, 0.5105], ["Ti", 0.5913, 0.7065, 0.5364], ["Ti", 0.1921, 0.349, 0.4476], ["Ti", 0.0806, 0.6058, 0.3427], ["O", 0.8741, 0.033, 0.6316], ["O", 0.6319, 0.0249, 0.5642], ["O", 0.5709, 0.3431, 0.4016], ["Zr", 0.6028, 0.7902, 0.8075], ["O", 0.3414, 0.4207, 0.4446], ["Ti", 0.05, 0.4147, 0.7536], ["Zr", 0.2199, 0.6192, 0.0902], ["O", 0.5715, 0.3161, 0.9672], ["O", 0.5886, 0.5342, 0.0453], ["O", 0.1801, 0.0968, 0.0953], ["O", 0.1047, 0.5637, 0.7149], ["O", 0.8911, 0.4945, 0.7027], ["O", 0.3735, 0.0284, 0.6131], ["O", 0.3139, 0.9071, 0.2031], ["O", 0.8067, 0.4003, 0.2361], ["Zr", 0.4544, 0.4061, 0.0888], ["Ti", 0.7045, 0.9187, 0.1688], ["O", 0.6046, 0.4339, 0.6967], ["O", 0.9965, 0.8216, 0.6935], ["O", 0.2974, 0.8692, 0.4577], ["O", 0.9806, 0.4485, 0.9132], ["O", 0.123, 0.7774, 0.1286], ["O", 0.4573, 0.0528, 0.3528], ["Ti", 0.3371, 0.3506, 0.8377], ["Zr", 0.8637, 0.5817, 0.865], ["O", 0.3816, 0.7019, 0.1004], ["O", 0.9167, 0.0683, 0.8725], ["O", 0.2732, 0.4439, 0.0995], ["O", 0.1476, 0.1188, 0.8034], ["O", 0.4364, 0.0332, 0.0096], ["O", 0.3672, 0.413, 0.6862], ["Zr", 0.5637, 0.1548, 0.036], ["O", 0.0728, 0.4499, 0.3913], ["O", 0.4975, 0.2505, 0.185], ["Ti", 0.7726, 0.3766, 0.6823], ["O", 0.7761, 0.1915, 0.3995], ["Zr", 0.5363, 0.105, 0.6995], ["O", 0.0509, 0.5593, 0.158], ["O", 0.9437, 0.2685, 0.7142], ["O", 0.7536, 0.9003, 0.7954], ["O", 0.4968, 0.5676, 0.5031], ["O", 0.7597, 0.9355, 0.3168], ["Ti", 0.4127, 0.8959, 0.34], ["Ti", 0.7343, 0.3467, 0.3761], ["Zr", 0.9283, 0.4394, 0.1085], ["Ti", 0.7769, 0.0081, 0.9222], ["O", 0.9703, 0.9324, 0.1406], ["Ti", 0.4819, 0.4058, 0.5782], ["O", 0.6805, 0.624, 0.8489], ["O", 0.2445, 0.6093, 0.2979], ["O", 0.4851, 0.7213, 0.6848], ["O", 0.0986, 0.6971, 0.4716], ["O", 0.8414, 0.5902, 0.0455], ["Ti", 0.7572, 0.1143, 0.5424], ["O", 0.0481, 0.3061, 0.1213], ["Zr", 0.4262, 0.2245, 0.3665], ["O", 0.755, 0.4068, 0.8622], ["O", 0.4645, 0.2356, 0.568]]}, "structure_after_r2scan": {"lattice_angstrom": [[11.015, -0.002, 0.178], [-0.002, 11.241, 0.081], [0.178, 0.081, 11.158]], "sites_fractional": [["O", 0.4713, 0.7198, 0.3181], ["O", 0.1454, 0.3299, 0.607], ["O", 0.7149, 0.753, 0.6393], ["O", 0.2553, 0.1938, 0.4593], ["O", 0.981, 0.7173, 0.9102], ["O", 0.3785, 0.1831, 0.7933], ["O", 0.5458, 0.8864, 0.1819], ["Zr", 0.2674, 0.0813, 0.9396], ["Zr", 0.5642, 0.6818, 0.1472], ["O", 0.4944, 0.9302, 0.7556], ["Ti", 0.8144, 0.7824, 0.3608], ["O", 0.2371, 0.8191, 0.6711], ["O", 0.1773, 0.3605, 0.8451], ["Zr", 0.135, 0.7185, 0.7918], ["Zr", 0.256, 0.1606, 0.6368], ["O", 0.7397, 0.7501, 0.1936], ["Ti", 0.3943, 0.8639, 0.622], ["O", 0.1016, 0.9434, 0.3453], ["O", 0.9013, 0.8481, 0.4871], ["O", 0.7922, 0.871, 0.0169], ["Ti", 0.201, 0.2742, 0.1291], ["Ti", 0.9946, 0.1133, 0.7311], ["Ti", 0.6048, 0.4739, 0.874], ["O", 0.2303, 0.6508, 0.9175], ["O", 0.543, 0.7944, 0.9781], ["O", 0.4256, 0.4696, 0.9009], ["Ti", 0.8486, 0.863, 0.6456], ["O", 0.9432, 0.7021, 0.2904], ["O", 0.715, 0.0721, 0.0835], ["O", 0.7028, 0.2136, 0.6577], ["Ti", 0.3975, 0.5768, 0.3585], ["O", 0.4848, 0.5145, 0.2374], ["O", 0.7859, 0.405, 0.5183], ["O", 0.6343, 0.096, 0.8676], ["Zr", 0.9327, 0.7483, 0.0955], ["O", 0.3289, 0.2535, 0.0039], ["Ti", 0.1153, 0.9397, 0.1869], ["O", 0.2721, 0.902, 0.9529], ["O", 0.2638, 0.2847, 0.2727], ["Ti", 0.398, 0.8719, 0.054], ["O", 0.5164, 0.8427, 0.4939], ["O", 0.7107, 0.6758, 0.4234], ["O", 0.1096, 0.0479, 0.6021], ["Zr", 0.1137, 0.8763, 0.5141], ["Ti", 0.5882, 0.7045, 0.5357], ["Ti", 0.1896, 0.3514, 0.4468], ["Ti", 0.0796, 0.6093, 0.3481], ["O", 0.8783, 0.0343, 0.629], ["O", 0.6369, 0.0232, 0.5638], ["O", 0.5708, 0.3437, 0.4064], ["Zr", 0.6013, 0.7879, 0.8032], ["O", 0.3402, 0.4203, 0.4442], ["Ti", 0.0538, 0.4126, 0.747], ["Zr", 0.2208, 0.6218, 0.0898], ["O", 0.5692, 0.318, 0.965], ["O", 0.5849, 0.5363, 0.0384], ["O", 0.1733, 0.095, 0.0982], ["O", 0.1077, 0.5641, 0.7206], ["O", 0.8968, 0.4904, 0.6992], ["O", 0.3743, 0.029, 0.6153], ["O", 0.3137, 0.906, 0.2054], ["O", 0.8032, 0.4027, 0.235], ["Zr", 0.4524, 0.4084, 0.0886], ["Ti", 0.7105, 0.9219, 0.1713], ["O", 0.6039, 0.4307, 0.6928], ["O", 0.9962, 0.8214, 0.6912], ["O", 0.299, 0.8723, 0.4583], ["O", 0.9756, 0.4446, 0.9151], ["O", 0.121, 0.7796, 0.1266], ["O", 0.4582, 0.0534, 0.3501], ["Ti", 0.3365, 0.349, 0.8401], ["Zr", 0.865, 0.5788, 0.863], ["O", 0.3836, 0.7045, 0.1035], ["O", 0.9191, 0.0614, 0.8709], ["O", 0.2701, 0.4457, 0.1], ["O", 0.1495, 0.1207, 0.8036], ["O", 0.4346, 0.0368, 0.0161], ["O", 0.3649, 0.4021, 0.6844], ["Zr", 0.564, 0.1571, 0.0365], ["O", 0.07, 0.4522, 0.3928], ["O", 0.4997, 0.2548, 0.1858], ["Ti", 0.778, 0.3722, 0.6812], ["O", 0.7804, 0.1917, 0.3947], ["Zr", 0.5377, 0.103, 0.7006], ["O", 0.0472, 0.564, 0.1526], ["O", 0.9395, 0.2662, 0.7154], ["O", 0.7507, 0.9003, 0.7935], ["O", 0.4941, 0.5656, 0.5034], ["O", 0.7522, 0.9343, 0.3227], ["Ti", 0.4157, 0.8968, 0.336], ["Ti", 0.7371, 0.3459, 0.3772], ["Zr", 0.9293, 0.4409, 0.1049], ["Ti", 0.7746, 0.0051, 0.9207], ["O", 0.9569, 0.9232, 0.1546], ["Ti", 0.4861, 0.4027, 0.5748], ["O", 0.6815, 0.6225, 0.8406], ["O", 0.2446, 0.6098, 0.2956], ["O", 0.481, 0.7214, 0.6835], ["O", 0.1008, 0.6988, 0.4741], ["O", 0.8341, 0.5894, 0.0433], ["Ti", 0.7618, 0.1153, 0.5403], ["O", 0.0453, 0.3066, 0.1288], ["Zr", 0.4266, 0.2237, 0.3666], ["O", 0.7533, 0.4062, 0.8561], ["O", 0.4607, 0.2313, 0.5681]]}, "run_times": ["r²SCAN and HSE06 on the channel in our DFT code, 2 runs (3 to 12 atoms): 17 to 235 s each on 16 vCPUs (AMD EPYC, Intel Xeon).", "melt, quench and vibrations of the glass with PET-MAD, 6 runs (105 atoms): 2,243 to 2,755 s each on 4 vCPUs (AMD EPYC).", "r²SCAN relaxation of the glass in our DFT code, 6 runs (105 atoms): 144 to 437 s each on 16 vCPUs (AMD EPYC, Intel Xeon).", "levels of the glass in our DFT code, once with HSE06 and twice with dielectric-dependent PBE0, 6 runs (105 atoms): 324 to 544 s each on 16 vCPUs (AMD EPYC, Intel Xeon).", "melt and quench of the film with PET-MAD, 16 runs (153 atoms): 1,922 to 3,632 s each on 4 vCPUs (AMD EPYC, Intel Xeon).", "relaxation of the sheet on the film with PET-MAD and D3, 16 runs (189 atoms): 472 to 1,123 s each on 4 vCPUs (AMD EPYC).", "r²SCAN+rVV10 relaxation of the stack in our DFT code, 16 runs (189 atoms): 152 to 613 s each on 16 vCPUs (AMD EPYC, Intel Xeon)."]}